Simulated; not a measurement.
{"material": "amorphous SiO₂/largely crystalline HfO₂ with an oxide layer of 75% Li and 25% Pr", "family": "dipole layers between amorphous silica and largely crystalline hafnia", "design": {"dopant": "Pr", "codopant": "Li", "share": 75}, "added_cations_1e14_per_cm2": {"Li": 5.44, "Pr": 1.81}, "method": "Learned potentials made this structure. NEP89 quenched the two films, and PET-MAD relaxed them, and then, with every mass set to 25 u, melted the middle of the stack at 5000 K, held it at 3200 K for 4.5 ps, cooled it to 1400 K in 9 ps and then to 100 K, and relaxed it. r²SCAN in our DFT code at 500 eV (PAW, Γ point, dipole correction) then relaxed it for up to 12 steps, towards 0.12 eV/Å. Atoms tagged 0 stayed where the potentials put them, and those tagged 2 moved as one body. The undoped stacks' and crystalline oxides' values were calculated beforehand in our DFT code, with the same PAW files. A threshold shift is the vacuum step of a blank, which is the same stack with a layer of HfO₂, less this stack's. The learned potential is poor for open 4f shells, so it melted La in place of Pr, and only the DFT relaxation tells the two apart. There Pr is trivalent, with its 4f electrons held in the core, so their levels are left out of the gap.", "check_against_measurements": "This method missed its check: for six elements, differences between mean shifts were 0.32 V off, where 0.25 was allowed and predicting no change gives 0.44. That supports a large change's direction, and not its size. The other quantities are unchecked. No measured shift was compared for Li. No measured shift was compared for Pr.", "limits": "There is no silicon channel, gate metal or fixed charge, and the layer was put at the interface by hand. The potentials have no explicit long-range electrostatics. PET-MAD's energies favour large dipoles more than r²SCAN's do, so it probably exaggerates differences between layers. The slab's free faces can set its gap. The melt's height is fixed by an assumed volume for each oxide, which the added thickness mostly repeats.", "note": "This is one small glass. Its step scatters from glass to glass by 0.6 to 1.2 V, depending on the layer, so only the mean of many is a prediction. A state's shares are as our DFT code divides it among the atoms, and another division would give other shares.", "caution": "Some of these results are doubtful; see the notes after them.", "zero_of_the_shifts": "The blank only adds HfO₂ to HfO₂, which should shift nothing, yet its vacuum step lies 0.26 ± 0.05 V from that of the stack with no layer, for an unknown cause. So the zero of these shifts is unsure by about that much, and those from the blank were mostly more negative than the measured ones.", "threshold_shift_of_all_cells_V": {"mean": -0.906, "standard_error": 0.068, "cells": 128, "mean_from_the_stack_with_no_layer": -0.641}, "r2SCAN": {"vacuum_step_hafnia_less_silica_eV": -0.782, "slab_gap_eV": 4.394, "highest_filled_state_shares": {"O": 0.95, "Si": 0.0, "Hf": 0.05, "Pr": 0.0, "Li": 0.0}, "lowest_empty_state_shares": {"O": 0.44, "Si": 0.01, "Hf": 0.53, "Pr": 0.0, "Li": 0.02}, "threshold_shift_V": -0.015, "largest_force_left_eV_per_angstrom": 0.082, "dopants": {"Li": {"effective_coordination_number": 2.84, "oxygen_bond_angstrom": 1.928, "share_of_its_oxygens_on_Si": 0.27, "share_of_its_oxygens_on_Hf": 0.8}, "Pr": {"effective_coordination_number": 4.93, "oxygen_bond_angstrom": 2.377, "share_of_its_oxygens_on_Si": 0.6, "share_of_its_oxygens_on_Hf": 0.6}}, "Si_O_Si_bridges": 43, "oxygens_on_one_Si": 10, "O_O_bonds": 0}, "structure_from_the_learned_potentials": {"cell_angstrom": [10.5, 10.5, 28.0], "elements": "O Si O O Si O O O Si O O O Si Si O O Si O O Si Si Si O O O O O O O Si Si O O Si O Si Si O Si O O O O O O O Si O O Si O Si O Si O Si O O O Si O O O Si O O Si Si O O O O O O Hf O O Hf O Hf O Hf O O Hf O O O O O O Hf O O Hf Hf O O Hf O Hf O O O O O O Hf Hf Hf O Hf O Hf Hf O Hf O O O O Hf O O O Hf Hf O O Hf O O O Hf O O Hf O O O Hf O O O Pr O Li O Pr O O Li O Li Li Li Li O", "tags": "11101001111001111000000001101101110011010000100011111010011010010000101122212222121121212211212111112211211111222112112211221221122212111222122111111111111111", "positions_angstrom": [[1.915, 9.685, 10.703], [9.536, 9.532, 12.141], [5.973, 6.172, 9.182], [5.727, 4.44, 7.407], [4.252, 7.264, 11.837], [9.86, 3.636, 6.007], [4.069, 10.345, 7.746], [7.388, 7.955, 10.498], [3.273, 3.357, 15.714], [6.932, 3.893, 9.813], [4.24, 5.696, 12.013], [3.89, 1.062, 5.403], [5.192, 7.603, 6.191], [6.042, 1.193, 11.077], [1.068, 4.748, 10.328], [3.218, 5.72, 9.181], [1.61, 5.991, 9.381], [2.062, 2.992, 5.756], [9.553, 6.292, 6.165], [6.739, 4.906, 8.564], [4.602, 10.347, 6.2], [10.162, 10.208, 6.633], [0.714, 2.523, 7.943], [4.682, 3.587, 5.319], [3.867, 2.398, 7.662], [0.245, 7.417, 15.43], [2.355, 1.272, 12.299], [0.279, 1.008, 5.836], [8.906, 2.29, 9.098], [8.463, 8.646, 9.467], [3.622, 2.554, 6.042], [1.352, 7.28, 10.304], [5.074, 2.026, 12.036], [6.814, 8.712, 11.824], [6.201, 0.14, 6.368], [4.479, 6.776, 9.035], [1.59, 8.322, 11.496], [0.599, 1.45, 10.352], [4.22, 1.172, 8.688], [3.112, 1.351, 9.84], [7.399, 4.626, 5.431], [4.439, 8.884, 5.493], [8.222, 4.952, 7.878], [5.248, 6.187, 5.396], [5.613, 1.251, 9.488], [1.017, 6.368, 7.872], [5.783, 4.693, 5.814], [9.318, 7.638, 8.501], [10.25, 5.756, 12.559], [0.115, 4.46, 11.737], [5.621, 7.864, 12.582], [1.991, 0.766, 10.83], [9.887, 0.469, 12.739], [8.778, 4.847, 6.331], [6.142, 10.132, 11.506], [7.301, 9.563, 6.87], [8.658, 9.953, 6.092], [0.986, 3.404, 12.644], [2.872, 7.936, 12.432], [10.303, 7.266, 7.256], [7.533, 1.794, 11.237], [10.142, 0.188, 8.187], [4.367, 7.405, 7.561], [8.166, 2.98, 10.356], [7.586, 9.566, 8.473], [0.325, 8.695, 6.602], [10.347, 1.604, 8.954], [0.586, 2.57, 6.328], [9.226, 3.804, 11.209], [6.732, 8.081, 6.468], [9.342, 9.539, 10.51], [4.338, 7.795, 10.284], [8.794, 9.495, 20.667], [5.294, 6.772, 20.866], [1.795, 8.246, 22.252], [8.751, 5.864, 16.971], [3.536, 1.85, 22.676], [0.041, 0.41, 21.146], [5.288, 4.243, 20.669], [0.041, 5.659, 21.152], [6.829, 1.314, 14.94], [5.296, 8.245, 22.256], [3.324, 5.378, 18.922], [2.147, 2.203, 18.224], [7.042, 0.408, 21.153], [10.396, 3.27, 17.777], [7.04, 1.848, 22.681], [7.091, 5.546, 19.006], [0.044, 9.541, 22.619], [1.792, 6.772, 20.864], [1.498, 10.136, 14.373], [8.772, 4.483, 18.454], [1.791, 1.522, 20.86], [4.391, 2.687, 16.71], [8.788, 2.995, 22.257], [1.462, 9.172, 18.668], [3.58, 10.402, 18.965], [7.338, 8.64, 17.704], [8.114, 2.512, 15.655], [9.063, 0.584, 16.956], [1.789, 2.994, 22.253], [7.048, 9.542, 22.629], [0.272, 8.501, 12.418], [10.123, 2.116, 15.201], [3.544, 7.102, 22.676], [3.983, 3.699, 14.315], [2.506, 4.578, 16.543], [6.878, 6.7, 17.154], [0.386, 1.505, 17.056], [5.498, 9.441, 18.533], [0.041, 1.847, 22.677], [3.542, 5.659, 21.151], [8.793, 6.772, 20.865], [3.474, 0.984, 17.194], [3.688, 6.362, 17.087], [8.791, 1.525, 20.863], [1.705, 4.152, 18.563], [2.136, 7.717, 17.496], [3.546, 9.544, 22.627], [0.046, 7.099, 22.68], [7.675, 3.164, 17.499], [8.776, 9.846, 18.486], [5.3, 9.492, 20.671], [5.292, 1.521, 20.867], [3.507, 7.41, 15.31], [8.795, 8.246, 22.253], [7.041, 5.657, 21.154], [0.152, 5.434, 19.012], [5.381, 5.377, 16.677], [3.541, 0.408, 21.15], [7.032, 4.29, 22.63], [1.798, 9.493, 20.666], [1.752, 10.246, 16.929], [5.288, 2.996, 22.255], [7.002, 0.226, 19.089], [0.145, 0.355, 18.992], [1.811, 8.499, 15.453], [8.783, 4.244, 20.672], [7.046, 7.098, 22.681], [1.789, 4.243, 20.67], [0.858, 1.377, 13.724], [0.034, 4.29, 22.626], [3.537, 4.293, 22.627], [5.03, 10.292, 16.793], [3.379, 3.617, 11.978], [6.952, 7.19, 15.244], [5.55, 4.291, 18.606], [10.188, 8.385, 18.418], [8.957, 6.223, 14.4], [2.22, 2.047, 15.565], [8.149, 8.871, 12.783], [5.521, 1.917, 13.86], [5.031, 7.574, 18.019], [5.276, 7.519, 14.524], [5.859, 4.511, 15.061], [6.715, 10.254, 15.833], [10.394, 6.865, 17.345], [7.732, 4.167, 14.693]]}, "structure_after_r2SCAN": {"cell_angstrom": [10.5, 10.5, 28.0], "elements": "O Si O O Si O O O Si O O O Si Si O O Si O O Si Si Si O O O O O O O Si Si O O Si O Si Si O Si O O O O O O O Si O O Si O Si O Si O Si O O O Si O O O Si O O Si Si O O O O O O Hf O O Hf O Hf O Hf O O Hf O O O O O O Hf O O Hf Hf O O Hf O Hf O O O O O O Hf Hf Hf O Hf O Hf Hf O Hf O O O O Hf O O O Hf Hf O O Hf O O O Hf O O Hf O O O Hf O O O Pr O Li O Pr O O Li O Li Li Li Li O", "tags": "11101001111001111000000001101101110011010000100011111010011010010000101122212222121121212211212111112211211111222112112211221221122212111222122111111111111111", "positions_angstrom": [[1.926, 9.727, 10.726], [9.54, 9.587, 12.124], [5.976, 6.177, 9.176], [5.727, 4.44, 7.407], [4.258, 7.303, 11.795], [9.86, 3.636, 6.007], [4.069, 10.345, 7.746], [7.377, 7.987, 10.502], [3.245, 3.554, 15.633], [6.939, 3.901, 9.81], [4.3, 5.739, 11.937], [3.89, 1.062, 5.403], [5.192, 7.603, 6.191], [6.027, 1.264, 11.082], [1.093, 4.79, 10.346], [3.217, 5.729, 9.183], [1.612, 6.023, 9.382], [2.062, 2.992, 5.756], [9.553, 6.292, 6.165], [6.739, 4.906, 8.564], [4.602, 10.347, 6.2], [10.162, 10.208, 6.633], [0.714, 2.523, 7.943], [4.682, 3.587, 5.319], [3.867, 2.398, 7.662], [0.227, 7.595, 15.392], [2.358, 1.373, 12.273], [0.279, 1.008, 5.836], [8.896, 2.277, 9.084], [8.465, 8.652, 9.468], [3.622, 2.554, 6.042], [1.344, 7.332, 10.272], [5.054, 2.146, 11.984], [6.804, 8.778, 11.811], [6.201, 0.14, 6.368], [4.479, 6.776, 9.035], [1.583, 8.353, 11.487], [0.592, 1.466, 10.352], [4.22, 1.172, 8.688], [3.099, 1.368, 9.816], [7.399, 4.626, 5.431], [4.439, 8.884, 5.493], [8.222, 4.952, 7.878], [5.248, 6.187, 5.396], [5.613, 1.275, 9.482], [1.017, 6.368, 7.872], [5.783, 4.693, 5.814], [9.318, 7.638, 8.501], [10.194, 5.842, 12.498], [0.095, 4.53, 11.727], [5.595, 7.948, 12.552], [1.994, 0.808, 10.834], [9.888, 0.524, 12.715], [8.778, 4.847, 6.331], [6.133, 10.2, 11.512], [7.301, 9.563, 6.87], [8.658, 9.953, 6.092], [0.982, 3.498, 12.638], [2.866, 7.934, 12.398], [10.303, 7.266, 7.256], [7.532, 1.831, 11.246], [10.142, 0.188, 8.187], [4.367, 7.405, 7.561], [8.177, 2.99, 10.343], [7.586, 9.566, 8.473], [0.325, 8.695, 6.602], [10.347, 1.604, 8.954], [0.586, 2.57, 6.328], [9.254, 3.818, 11.163], [6.732, 8.081, 6.468], [9.338, 9.567, 10.496], [4.34, 7.842, 10.244], [8.67, 9.711, 20.582], [5.17, 6.988, 20.781], [1.671, 8.462, 22.167], [8.689, 6.096, 16.873], [3.412, 2.067, 22.591], [-0.083, 0.626, 21.061], [5.163, 4.459, 20.585], [-0.083, 5.875, 21.068], [6.749, 1.609, 14.86], [5.172, 8.462, 22.172], [3.136, 5.642, 18.85], [2.026, 2.425, 18.14], [6.918, 0.624, 21.068], [10.272, 3.506, 17.662], [6.916, 2.064, 22.596], [7.047, 5.835, 18.909], [-0.08, 9.758, 22.534], [1.668, 6.988, 20.779], [1.542, 10.266, 14.295], [8.666, 4.731, 18.373], [1.667, 1.738, 20.775], [4.329, 2.895, 16.689], [8.664, 3.211, 22.172], [1.345, 9.377, 18.593], [3.468, 10.616, 18.878], [7.228, 8.893, 17.527], [8.087, 2.734, 15.563], [8.897, 0.867, 16.921], [1.664, 3.21, 22.168], [6.923, 9.758, 22.544], [0.264, 8.545, 12.406], [10.09, 2.212, 15.137], [3.42, 7.318, 22.591], [3.966, 3.841, 14.226], [2.46, 4.77, 16.441], [6.8, 6.914, 17.092], [0.263, 1.708, 17.042], [5.372, 9.648, 18.446], [-0.083, 2.063, 22.592], [3.418, 5.875, 21.066], [8.669, 6.988, 20.78], [3.352, 1.188, 17.111], [3.64, 6.527, 17.052], [8.667, 1.741, 20.779], [1.591, 4.374, 18.487], [2.1, 7.941, 17.463], [3.422, 9.76, 22.543], [-0.079, 7.316, 22.595], [7.524, 3.443, 17.372], [8.645, 10.061, 18.4], [5.175, 9.709, 20.586], [5.168, 1.737, 20.782], [3.474, 7.602, 15.276], [8.671, 8.462, 22.169], [6.917, 5.874, 21.069], [0.037, 5.659, 18.927], [5.319, 5.544, 16.586], [3.417, 0.624, 21.065], [6.908, 4.506, 22.546], [1.674, 9.709, 20.582], [1.625, 10.461, 16.855], [5.164, 3.212, 22.171], [6.87, 0.424, 19.0], [0.016, 0.574, 18.912], [1.792, 8.673, 15.436], [8.659, 4.461, 20.588], [6.922, 7.314, 22.597], [1.665, 4.459, 20.585], [0.845, 1.488, 13.694], [-0.09, 4.506, 22.542], [3.413, 4.509, 22.543], [4.895, 10.488, 16.696], [3.322, 3.695, 11.956], [6.822, 7.199, 15.111], [5.693, 3.946, 17.657], [10.075, 8.614, 18.31], [8.952, 6.457, 14.362], [2.22, 2.23, 15.467], [8.147, 8.926, 12.773], [5.454, 2.357, 13.838], [4.973, 7.77, 17.943], [5.193, 7.835, 14.492], [6.036, 5.168, 14.812], [6.593, 10.598, 15.819], [10.321, 7.062, 17.299], [7.817, 4.393, 14.571]]}, "notes_on_the_results": {"known_limit": "Where our DFT code holds a lanthanide's 4f shell in the core, it uses pslibrary's PAW files with an added f projector. That projector was set by agreement with VASP, so a repeat in VASP isn't wholly independent. "}, "run_times": ["melt and quench of 2 cells with the learned potential PET-MAD, 64 runs (158 atoms): 2,025 to 6,160 s each on 4 vCPUs (AMD EPYC, Intel Xeon).", "r²SCAN relaxation in our DFT code, 128 runs (158 atoms): 114 to 981 s each on 16 vCPUs (AMD EPYC, Intel Xeon).", "HSE06 single point in our DFT code, 4 runs (158 atoms): 711 to 928 s each on 16 vCPUs (Intel Xeon)."]}